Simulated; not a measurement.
{"formula": "AuV3O9", "space_group": "C2/c", "property": "dielectric response", "method": {"name": "r²SCAN perturbation theory, at 0 K", "program": "dft", "known_error": "In our tests against measurements, in r²SCAN, electronic permittivities under 5, in transition metals' compounds, were typically 10% off (4 crystals), and static ones under 20 were 4% off (85, mostly measured at room temperature)."}, "notes": ["The indices and the reflectance, at normal incidence, hold well below the gap and above the vibrations, and the polarisability is by Clausius and Mossotti's relation. A single permittivity is a mean over directions, and the single index and the reflectance follow from the mean electronic permittivity. The principal indices are listed lowest first, and the birefringence is their spread.", "Tensors have x along a and y in the plane of a and b, and a Born tensor is that of the atom at its site's listed position, with a row for each direction of the field. An element's sites are numbered in the structure's order.", "The listed frequencies are harmonic, at Γ and transverse, with each degenerate set given once. Stability away from Γ wasn't calculated.", "The values leave out spin–orbit coupling.", "The remaining notes are on the crystal's structure and ground state.", "In our tests on compounds of Rh, Ir, Pd, Pt or Au with oxygen or a halogen, the gap in r²SCAN was typically 30 to 50% narrower than HSE06's, which may itself be too wide.", "With spin–orbit coupling a gap in r²SCAN is usually too narrow, so it needn't be nearer the real one than the gap without."], "caution": "Some of these results are doubtful; see the notes after them.", "structure": {"cell": {"a": 13.985, "b": 7.355, "c": 9.844, "beta": 122.24}, "sites": [["Au", "4c", 0.25, 0.25, 0], ["V", "4e", 0, 0.5008, 0.25], ["V", "8f", 0.102, 0.1388, 0.1592], ["O", "4a", 0, 0, 0], ["O", "8f", 0.049, 0.3644, 0.1568], ["O", "8f", 0.1024, 0.3692, 0.8965], ["O", "8f", 0.1334, 0.05, 0.3252], ["O", "8f", 0.2284, 0.1524, 0.1687]], "relaxed_in": "r²SCAN", "starting_structure": "a calculated one from the Alexandria database"}, "values": {"static_permittivity": 7.98, "electronic_permittivity": 4.48, "ionic_permittivity": 3.5, "refractive_index": 2.12, "principal_refractive_indices": [2.013, 2.066, 2.264], "birefringence": 0.252, "reflectance_below_the_gap": 0.128, "electronic_polarisability_Å3_per_formula_unit": 27.5, "static_permittivity_tensor": [[9.02, 0, -0.74], [0, 8.46, 0], [-0.74, 0, 6.45]], "electronic_permittivity_tensor": [[5.11, 0, -0.13], [0, 4.27, 0], [-0.13, 0, 4.07]], "born_charges_e": [{"site": "Au", "mean": 3.04, "tensor": [[3.98, 0.05, -0.6], [-0.3, 2.53, -0.95], [0.29, -0.45, 2.63]]}, {"site": "V1", "mean": 5.35, "tensor": [[5.11, 0, 0.52], [0, 5.72, 0], [-0.37, 0, 5.2]]}, {"site": "V2", "mean": 4.7, "tensor": [[5.45, -0.65, 0.85], [0.57, 5.01, 1.14], [-1.19, 1.34, 3.62]]}, {"site": "O1", "mean": -2.56, "tensor": [[-1.41, -1.37, -1.87], [-1.26, -3.09, -3.09], [-1.04, -2.24, -3.19]]}, {"site": "O2", "mean": -2.39, "tensor": [[-2.44, 2.65, 0.99], [2.36, -3.78, -1.0], [1.25, -1.48, -0.95]]}, {"site": "O3", "mean": -2.1, "tensor": [[-1.86, 1.38, -1.8], [1.1, -2.0, 1.83], [-1.25, 1.59, -2.45]]}, {"site": "O4", "mean": -1.27, "tensor": [[-0.86, -0.03, 0.37], [-0.15, -1.02, 0.72], [0.59, 0.78, -1.91]]}, {"site": "O5", "mean": -1.85, "tensor": [[-4.13, -0.48, 0.57], [-0.89, -0.8, 0.01], [1.15, -0.02, -0.63]]}], "infrared_active_frequencies_cm-1": [22, 45, 51, 52, 88, 94, 115, 123, 144, 154, 163, 169, 203, 213, 215, 241, 248, 258, 268, 272, 309, 322, 323, 332, 336, 346, 390, 435, 490, 515, 543, 554, 678, 719, 722, 753, 865, 906, 925, 961, 1030, 1036], "permittivity_that_each_adds": [0.04, 0.03, 0.08, 0.0, 0.0, 0.01, 0.02, 0.06, 0.01, 0.01, 0.03, 0.0, 0.0, 0.08, 0.04, 0.01, 0.07, 0.08, 0.03, 0.04, 0.08, 0.07, 0.0, 0.02, 0.0, 0.03, 0.02, 0.06, 0.06, 0.0, 0.07, 0.02, 0.47, 0.43, 0.69, 0.41, 0.22, 0.13, 0.01, 0.0, 0.05, 0.01], "other_optical_frequencies_cm-1": [31, 93, 111, 116, 125, 151, 175, 179, 192, 212, 217, 225, 228, 264, 277, 292, 295, 371, 372, 405, 435, 510, 514, 529, 576, 765, 802, 869, 887, 958, 970, 1038, 1059], "highest_polar_longitudinal_frequency_cm-1": 1060}, "ground_state": {"method": "r²SCAN", "program": "dft", "energy_above_hull_meV_per_atom": 46, "magnetic_order": "none"}, "notes_on_the_results": {"notes": ["The k-mesh may be coarse for the vibrations. It wasn't refined further, since a small error in their forces would change the static permittivity by under 4%.", "Of the 3.50 that the ions add to the mean permittivity, 0.69 comes from the vibration at 722 cm⁻¹ (kinetic energy 76% O and 24% V), 0.47 from that at 678 cm⁻¹ (77% O and 23% V) and 0.43 from that at 719 cm⁻¹ (75% O and 25% V). The polar vibrations' mean frequency, weighted by what each adds and taken over inverse squares, is 251 cm⁻¹. That leaves out those under 51 cm⁻¹, which together add only 0.07.", "The lowest optical vibration's kinetic energy is 63% O, 22% Au and 15% V, and the highest one's 75% O and 25% V.", "The lowest vibration at Γ, at 22 cm⁻¹, is too near zero to tell whether the crystal would distort.", "The structure's symmetry forbids piezoelectricity."]}, "run_times": {"this_property": ["r²SCAN DFPT Γ-point phonons, permittivity and Born charges with their ground state (26 atoms, 36 k-points, further k-points of its own for the field's response): 2.1 min on 16 vCPUs (Intel Xeon)."]}}